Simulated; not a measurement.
{"formula": "Rh3B2", "space_group": "R-3c", "property": "optical response and colour of a metal", "method": {"name": "r²SCAN", "program": "dft", "known_error": "In our tests on 21 metals, its reflectance near 633 nm missed the measured one by 4 percentage points in the median, but by 19 to 28 in copper, TiN and AuAl₂, and in an earlier test by 38 in VN."}, "notes": ["The spectrum is that of independent particles, without local fields or spin–orbit coupling. The free electrons' damping isn't calculated, but taken as 0.1 eV. The transitions between bands are smeared by 0.1 eV, and their lifetimes, which would smooth peaks and dips, are left out.", "A reflectance is a flat surface's at normal incidence, and the colour is that of its mirror reflection in daylight. They and ε are means over polarisations. The film is free-standing and has that mean ε, and the sunlight is AM1.5G. The sphere is far smaller than the wavelength, and a value for a range is a mean over photon energy.", "The lowest plasmon is taken as the first energy at which ε₁ rises through zero with an ε₂ under 2, or under 5 if that zero is sharp. The strongest peak of energy loss can lie far higher. Over 8 eV ε₁ often grazes zero, so the plasmon can be many eV wide, and another zero could have counted. Its energy hasn't been tested against measurement."], "values": {"unscreened_plasma_energy_of_free_electrons_eV": 4.37, "least_unscreened_plasma_energy_over_polarisations_eV": 4.31, "polarisation_of_plasmon_and_onset": "none, as they are those of the mean ε", "lowest_plasmon_eV": 23.9, "interband_onset_eV": null, "reflectance_percent": {"450 nm": 35, "550 nm": 52, "633 nm": 60, "650 nm": 60}, "permittivity_at_633_nm": {"ε1": -6.5, "ε2": 13}, "interband_ε2": {"0.5 eV": 108, "0.75 eV": 65, "1 eV": 39, "1.25 eV": 28, "1.5 eV": 19, "2 eV": 12, "3 eV": 7.0, "5 eV": 10}, "plasmonic_quality_−ε1/ε2_at_633_nm": 0.51, "colour_CIELAB": {"L*": 77, "a*": 3, "b*": 18, "C*": 19}, "sunlight_absorbed_by_an_opaque_piece_percent": 38, "daylight_through_a_10_nm_film_percent": 40, "width_of_hyperbolic_range_eV": 0.0, "absorption_of_a_small_sphere_in_water_um2_per_um3": {"400 to 700 nm": 24, "700 to 1350 nm": 4.8}, "mean_interband_ε2_from_800_to_2500_nm": 48}, "structure": {"cell": {"a": 5.148, "c": 14.912}, "sites": [["Rh", "18e", 0.3216, 0, 0.25], ["B", "12c", 0, 0, 0.1592]], "relaxed_in": "r²SCAN", "starting_structure": "a calculated one from the Alexandria database"}, "ground_state": {"method": "r²SCAN", "program": "dft", "energy_above_hull_meV_per_atom": 42, "magnetic_order": "none"}, "notes_on_the_results": {"notes": ["The free electrons' plasma energy is 4.37 eV (4.3 across c and 4.5 along c). The mean ε₁ first rises through zero at 2.54 eV, but with an ε₂ of 8.0 that is too damped to count as a plasmon. The lowest zero that is sharp, or has little loss, is the plasmon at 23.90 eV.", "Up to 8 eV, the mean ε₂ of the transitions between bands has a local peak of 12 at 4.1 eV. It is already over 1 at 0.3 eV, the lowest energy that is looked at, so no onset is given. A clear window, in which it stays under 1 just above the plasmon, is looked for only where the plasmon lies under 5 eV.", "At 633 nm, depending on the polarisation, it reflects 57% across c and 66% along c, a contrast of 9 points.", "Between 0.5 and 5 eV, a small sphere of it in water absorbs with its most prominent peak at 2.40 eV, where its cross-section for each volume is 30 μm² per μm³ and ε is −2.7 + 7.3i for the polarisation that absorbs most. By 5 eV that cross-section has risen further, to 43. The sphere's plasmon needs ε₁ near −3.5 and a small ε₂.", "From 2.49 eV to 2.93 eV, ε₁ is negative for one polarisation and positive for another, and that is the widest of several such stretches. But to count as hyperbolic it has to be larger in size than ε₂ in both, and no such range is 0.05 eV wide. Within that stretch it comes nearest at 2.68 eV, where ε is 1.8 + 7.6i across c and −1.2 + 8.2i along c.", "The remaining notes are on the crystal's structure and ground state.", "The crystal lies 42 meV per atom above another structure of this formula, one from our own calculations in space group P6_3/mmc."]}, "run_times": {"this_property": ["r²SCAN single point with independent-particle optics (10 atoms, 675 k-points, 127 bands, k·p interpolation between the k-points): 2.1 min on 4 vCPUs (AMD EPYC)."]}}